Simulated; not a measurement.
{"formula": "KErO2", "space_group": "R-3m", "property": "point defect", "of": {"defect": "Mg on Er's site"}, "method": {"name": "HSE06 supercell at one k-point, with the atoms held where r²SCAN left them after a search in PBEsol, and corrected for its size", "program": "VASP 6.6.1, with our DFT code for the band gap and the permittivities, and pydefect 0.10.1 for the correction", "known_error": "Only two deep acceptors' levels were checked, which were 0.06 and 0.13 eV deeper than measured; it binds localised holes less deeply than our study in r²SCAN, by up to 2 eV in the widest gaps."}, "notes": ["Charges from +3 to −1 were calculated, in a supercell of 64 atoms whose images lie 10.0 Å apart. There, at one mean-value k-point, away from Γ, VASP relaxed 14 defect structures with PBEsol, and then, with r²SCAN, the best at each charge that the defect held. A relaxation stops, often at its first step in the second functional, once it is predicted to gain under 4 meV more in the first or 8 meV in the second, and that gain is counted. One that runs out of steps may have up to 50 meV left. The size correction (after Kumagai and Oba) uses a static permittivity of 8.4 to 15.4 by axis.", "This Mg has no valence electron left to give once the defect's charge is −1, so at +1 the further holes are on the host's atoms. Only the nearest neighbours are listed, so longer bonds may be left out.", "The remaining notes are on the crystal's structure and ground state.", "Er is calculated as trivalent, with its 4f electrons held in the core, so their moment and levels are left out. Its PAW file is pslibrary's, regenerated with an added f projector that was set by agreement with VASP.", "The gap in r²SCAN is usually too narrow, but the 4f levels that are left out, above all Pr's and Tb's, can really lie inside a wide gap, and make the real one narrower still."], "caution": "Some of these results are doubtful; see the notes after them.", "values": {"host_band_gap_eV": 5.64, "stable_charges": [1, -1], "further_charges_may_be_stable": true, "transition_levels": [{"charges": "+1/-1", "above_valence_band_eV": 0.8, "below_conduction_band_eV": 4.83}]}, "structure": {"cell": {"a": 3.409, "c": 18.545}, "sites": [["K", "3a", 0, 0, 0], ["Er", "3b", 0, 0, 0.5], ["O", "6c", 0, 0, 0.2282]], "relaxed_in": "r²SCAN", "starting_structure": "a calculated one from the Materials Project"}, "ground_state": {"method": "r²SCAN", "program": "our DFT code", "energy_above_hull_meV_per_atom": 0, "magnetic_order_without_4f_moments": "none"}, "notes_on_the_results": {"notes": ["VASP then ran HSE06 on four of the defect's structures and on the perfect cell, with the atoms held. Those are the states that were stable in r²SCAN or might become so, and the hybrid hasn't tested any other charge. The valence-band top is the perfect cell's highest level, moved by r²SCAN's step from its k-point to the true top, and the gap of 5.6 eV is HSE06's by our DFT code. The 4f electrons of Er are held in the core, so any band edge, level or trapping that they would bring is left out.", "As the Fermi level rises through the gap, the defect's charge goes from +1 to −1. (+1/−1) lies 0.80 eV above the valence-band top and 4.83 eV below the conduction-band bottom. It takes more than one electron at once, but there the charge 0 lies 0.05 eV higher, so near that a negative U isn't shown.", "Counting from the valence-band top, the study from r²SCAN's energies, in the same gap, has (+1/0) unsettled at 0.13 eV; (0/−1) at 1.22 eV. That study's energy at a charge of 0 isn't plain r²SCAN's, whose self-interaction tends to spread a carrier. The trapped hole's energy is taken from its orbital, as calculated in the same structure without that carrier.", "At a charge of −1, it has 6 O at 2.27 Å, where Er had 6 O at 2.27 Å. At a charge of +1, it has 6 O at 2.04 to 2.33 Å, where Er had 6 O at 2.27 Å, and lies 0.4 Å off the site, and 2 O atoms have moved 0.7 Å towards the defect's site, and two O have formed a bond of 1.56 Å.", "With self-interaction taken out, the study in r²SCAN traps a hole 1.22 eV from the valence-band top, at a charge of 0. Methods can differ by half an eV or more on such a carrier, even on one structure.", "HSE06 often makes so wide a gap too narrow, by a few tenths of an eV or, in the widest, by over 2 eV, so levels may lie further from one edge or both than is given, and one just inside the true gap may be missed.", "The remaining notes are on the crystal's structure and ground state.", "Learned potentials relaxed some other structures of this formula and put them higher, and DFT didn't calculate them, so one may still be lower."]}, "run_times": {"this_property": ["Our DFT code, r²SCAN single point (4 atoms, 196 k-points): 5 s on 4 vCPUs (AMD EPYC).", "Our DFT code, HSE06 single point with band energies (4 atoms, 100 k-points, bands at 1 k-point): 14 s on 16 vCPUs (AMD EPYC).", "Our DFT code, r²SCAN single point with band energies (4 atoms, 432 k-points, bands at 4 k-points): 6 s on 4 vCPUs (AMD EPYC).", "Our DFT code, r²SCAN DFPT Γ-point phonons, permittivity and Born charges with their ground state (4 atoms, 196 k-points, 256-point k-mesh for the field's response in a reduced basis, 480-point k-mesh for the sum of the electric susceptibility): 1.8 min on 4 vCPUs (AMD EPYC).", "pydefect, finite-size charge corrections, 24 runs: 2 to 4 s each on 4 vCPUs (AMD EPYC), summing to 60 s.", "Its runs, timed or not, include those on the perfect crystal, and the semilocal search for the defect's structures."]}}